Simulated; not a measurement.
{"formula": "Ca2AuSi3", "space_group": "Fmmm", "property": "orbital make-up of the electronic states", "method": {"name": "r²SCAN, with Löwdin's projections of the states", "program": "our DFT code", "known_error": "In our tests on 61 crystals, our DFT code and VASP agreed within 0.05 eV on a centre and 1 point on a share nine times in ten, but another choice of orbitals often changes a share by 10 to 60% of itself, and typically moves a centre by 0.1 eV, or by 0.3 for an early metal's d and 0.7 for a metal's p."}, "notes": ["Our DFT code projects the states on free atoms' orbitals, made orthogonal by Löwdin's method, and our own script averages over energy, so counts and shares are approximate.", "A shell's centre is the mean energy of the middle 80% of its filled states, over all its element's atoms, and its marks are the means around their 10% and 90% points. Its count includes its share of the bonds, so a formally empty shell has one too.", "Energies are from the Fermi level, and states are counted down to −12 eV, or −17 for Si 3p. A shell may have gaps between its marks, so its centre is a mean and needn't be a level. Weight in a distant band can pull a mark far out, and the centre too.", "Densities of states are of both spins, and are converged to about 5%, except beside narrow peaks and in dips. Those at the Fermi level are averaged over about 0.1 eV, so beside a steep edge they take in its tail.", "The rest of the states lies in shells that aren't named, such as most elements' outer s, or in no orbital, as between the atoms. Most metals' empty p shells aren't projected on, so their neighbours' counts and shares take in part of that weight.", "The empty d shell of Ca is projected on for the shares, and not for the counts.", "The d shell of Ca is wide enough to take in part of the neighbours' states, so its weight at the Fermi level can be too high.", "These states are calculated without spin–orbit coupling, which would split Au 5d."], "structure": {"cell": {"a": 8.216, "b": 8.71, "c": 14.238}, "sites": [["Ca", "8f", 0.25, 0.25, 0.25], ["Ca", "8h", 0, 0.2488, 0], ["Au", "8i", 0, 0, 0.3335], ["Si", "8i", 0, 0, 0.1635], ["Si", "16n", 0.2457, 0, 0.0816]], "relaxed_in": "r²SCAN", "starting_structure": "a calculated one from the Open Quantum Materials Database"}, "values": {"filled_shells": {"Au 5d": {"electrons_per_atom": 9.6, "centre_eV": -5.7, "lower_mark_eV": -6.9, "upper_mark_eV": -4.3}, "Si 3p": {"electrons_per_atom": 3.5, "centre_eV": -3.34, "lower_mark_eV": -7.5, "upper_mark_eV": -0.9}}, "states_at_the_fermi_level_per_eV_per_atom": 0.12, "mean_states_per_eV_per_atom_in_ranges_from_the_fermi_level": {"−1.5 to 0 eV": 0.32, "−0.3 to 0 eV": 0.19, "0 to 0.3 eV": 0.13, "0 to 1.5 eV": 0.28}, "shares_at_the_fermi_level_percent": {"Si 3p": 44, "Ca 3d": 39, "Au 5d": 3, "the rest": 14}, "states_at_the_fermi_level_per_eV_per_atom_of_its_element": {"Ca 3d": 0.14, "Au 5d": 0.021, "Si 3p": 0.1}}, "ground_state": {"method": "r²SCAN", "program": "our DFT code", "energy_above_hull_meV_per_atom": 0, "magnetic_order": "none"}, "notes_on_the_results": {"notes": ["Within 1.5 eV of the Fermi level the density of states, per eV and atom and averaged over about 0.1 eV, is highest (0.48) at −1.00 eV. Within 1.5 eV of the Fermi level it is lowest (0.11) at +0.05 eV."]}, "run_times": {"this_property": ["Our DFT code, r²SCAN single point with density of states, 2 runs (12 atoms, 7×7×7 k-mesh, 12×12×12 k-mesh for the density of states): 28 to 30 s each on 16 vCPUs (AMD EPYC).", "Of these, the runs added for the analysis of the shells (methods run: r²SCAN) used 8.0 vCPU-minutes.", "Of these, the runs added for the analysis of the Fermi level (methods run: r²SCAN) used 7.5 vCPU-minutes.", "A calculation may also rest on runs that weren't added for it."]}}